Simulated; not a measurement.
{"formula": "Ru2Te3Se", "space_group": "Pm", "property": "electric field gradients and quadrupole couplings", "method": {"name": "r²SCAN+rVV10", "program": "dft", "known_error": "In our tests on 74 crystals, 83 quadrupole couplings of various elements lay typically 10% from the measured ones, and within 25% four times in five, though small ones can be far off."}, "notes": ["The gradients are for atoms at rest. Vzz is the tensor's principal value of largest size. A coupling is the size of eQVzz/h, for the isotope's tabulated quadrupole moment Q (Stone, IAEA, INDC(NDS)-0833, 2021). A site's number counts its element's sites in the structure's order.", "Spin–orbit coupling is left out, which can move the gradients at and beside Te. In our tests it moved some heavy elements' by next to nothing, and Bi's in Bi₂Se₃ by over half.", "At Te1, Te2, Te3 and Se, a coarser mesh of k-points may change the gradient by up to a quarter, or by 0.04 × 10²¹ V/m² where it is small."], "values": {"sites": {"Ru1": {"Vzz_1e21_V_per_m2": 6.53, "asymmetry": 0.02, "Vzz_axis": "towards a neighbouring Te", "isotope": "101Ru", "quadrupole_coupling_size_MHz": 72.7, "highest_NQR_line_MHz": 21.8}, "Ru2": {"Vzz_1e21_V_per_m2": 6.29, "asymmetry": 0.15, "Vzz_axis": "towards a neighbouring Se", "isotope": "101Ru", "quadrupole_coupling_size_MHz": 69.9, "highest_NQR_line_MHz": 20.9}, "Te1": {"Vzz_1e21_V_per_m2": -27.7, "asymmetry": 0.44}, "Te2": {"Vzz_1e21_V_per_m2": -11.5, "asymmetry": 0.16}, "Te3": {"Vzz_1e21_V_per_m2": -17.0, "asymmetry": 0.51}, "Se": {"Vzz_1e21_V_per_m2": -13.3, "asymmetry": 0.55}}}, "structure": {"cell": {"a": 5.985, "b": 3.77, "c": 6.143, "beta": 91.72}, "sites": [["Ru", "1a", 0, 0, 0], ["Ru", "1b", 0.0022, 0.5, 0.6126], ["Te", "1a", 0.2989, 0, 0.7145], ["Te", "1a", 0.7843, 0, 0.3844], ["Te", "1b", 0.2227, 0.5, 0.2232], ["Se", "1b", 0.7375, 0.5, 0.8963]], "relaxed_in": "r²SCAN+rVV10", "starting_structure": "a calculated one from the Open Quantum Materials Database"}, "ground_state": {"method": "r²SCAN+rVV10", "program": "dft", "energy_above_hull_meV_per_atom": 141, "magnetic_order": "none"}, "notes_on_the_results": {"notes": ["By Löwdin's projections, Ru1's d orbitals hold 7.40 electrons, and dxy + dx²−y² − (dxz + dyz)/2 − dz² is +0.20, with z along the axis of Vzz; Ru2's d orbitals hold 7.42 electrons, and dxy + dx²−y² − (dxz + dyz)/2 − dz² is +0.27, with z along the axis of Vzz. These counts move charge from anions to cations, so they compare only between sites with like neighbours, and to about 0.03 electron. A positive imbalance makes Vzz more positive, but uneven p orbitals, which aren't counted, often outweigh it."]}, "run_times": {"this_property": ["r²SCAN+rVV10 single point with electric field gradients, 2 runs (6 atoms): 23 s (1,344 k-points) and 43 s (2,880 k-points) on 16 vCPUs (AMD EPYC).", "r²SCAN+rVV10 single point (6 atoms, 648 k-points): 19 s on 16 vCPUs (AMD EPYC).", "Together these used 23 vCPU-minutes."]}}